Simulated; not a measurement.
{"formula": "BaCd2", "space_group": "Imma", "property": "orbital make-up of the electronic states", "method": {"name": "r²SCAN, with Löwdin's projections of the states", "program": "our DFT code", "known_error": "In our tests on 61 crystals, our DFT code and VASP agreed within 0.05 eV on a centre and 1 point on a share nine times in ten, but another choice of orbitals often changes a share by 10 to 60% of itself, and typically moves a centre by 0.1 eV, or by 0.3 for an early metal's d and 0.7 for a metal's p."}, "notes": ["Our DFT code projects the states on free atoms' orbitals, made orthogonal by Löwdin's method, and our own script averages over energy, so counts and shares are approximate.", "A shell's centre is the mean energy of the middle 80% of its filled states, over all its element's atoms, and its marks are the means around their 10% and 90% points. Its count includes its share of the bonds, so a formally empty shell has one too.", "In our tests against measurement (in arXiv:1505.05245 and arXiv:2007.11150), r²SCAN put the d states of Zn and Cd 1.6 to 3.2 eV too high.", "Energies are from the Fermi level, and states are counted down to −17 eV. A shell may have gaps between its marks, so its centre is a mean and needn't be a level. Weight in a distant band can pull a mark far out, and the centre too.", "Densities of states are of both spins, and are converged to about 5%, except beside narrow peaks and in dips. Those at the Fermi level are averaged over about 0.1 eV, so beside a steep edge they take in its tail.", "The empty d shell of Ba is projected on for the shares, and not for the counts.", "The d shell of Ba is wide enough to take in part of the neighbours' states, so its weight at the Fermi level can be too high.", "These states are calculated without spin–orbit coupling, which would split Ba 5p."], "caution": "Some of these results are doubtful; see the notes after them.", "values": {"filled_shells": {"Ba 5p": {"electrons_per_atom": 6.0, "centre_eV": -14.26, "lower_mark_eV": -14.4, "upper_mark_eV": -14.1}, "Cd 4d": {"electrons_per_atom": 10.0, "centre_eV": -9.03, "lower_mark_eV": -9.4, "upper_mark_eV": -8.6}}, "states_at_the_fermi_level_per_eV_per_atom": 0.58, "mean_states_per_eV_per_atom_in_ranges_from_the_fermi_level": {"−1.5 to 0 eV": 0.51, "−0.3 to 0 eV": 0.67, "0 to 0.3 eV": 0.87, "0 to 1.5 eV": 0.64}, "shares_at_the_fermi_level_percent": {"Ba 5d": 52, "the rest": 48}, "states_at_the_fermi_level_per_eV_per_atom_of_its_element": {"Ba 5d": 0.9, "Cd 4d": 0.004}}, "structure": {"cell": {"a": 5.292, "b": 8.455, "c": 8.541}, "sites": [["Ba", "4e", 0, 0.25, 0.0522], ["Cd", "8h", 0, 0.0669, 0.663]], "relaxed_in": "r²SCAN", "starting_structure": "a calculated one from the Materials Project"}, "ground_state": {"method": "r²SCAN", "program": "our DFT code", "energy_above_hull_meV_per_atom": 0, "magnetic_order": "none"}, "notes_on_the_results": {"notes": ["Within 1.5 eV of the Fermi level the density of states, per eV and atom and averaged over about 0.1 eV, is highest (1.07) at +1.35 eV. Within 1.5 eV of the Fermi level it is lowest (0.24) at +0.95 eV.", "The rest of the states lies in shells that aren't named, such as most elements' outer s, or in no orbital, as between the atoms. At the Fermi level it is so large that the named shells are a poor description. Most metals' empty p shells aren't projected on, so their neighbours' counts and shares take in part of that weight."]}, "run_times": {"this_property": ["Our DFT code, r²SCAN single point with density of states, 2 runs (6 atoms, 8×8×8 k-mesh, 15×15×15 k-mesh for the density of states): 23 to 35 s each on 16 vCPUs (AMD EPYC).", "Of these, the runs added for the analysis of the shells (methods run: r²SCAN) used 6.1 vCPU-minutes.", "Of these, the runs added for the analysis of the Fermi level (methods run: r²SCAN) used 9.3 vCPU-minutes.", "A calculation may also rest on runs that weren't added for it."]}}